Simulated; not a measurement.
{"formula": "Cs2AuO2", "space_group": "I4/mmm", "property": "orbital make-up of the electronic states", "method": {"name": "r²SCAN+rVV10, with Löwdin's projections of the states", "program": "our DFT code", "known_error": "In our tests on 61 crystals, our DFT code and VASP agreed within 0.05 eV on a centre and 1 point on a share nine times in ten, but another choice of orbitals often changes a share by 10 to 60% of itself, and typically moves a centre by 0.1 eV, or by 0.3 for an early metal's d and 0.7 for a metal's p."}, "notes": ["Our DFT code projects the states on free atoms' orbitals, made orthogonal by Löwdin's method, and our own script averages over energy, so counts and shares are approximate.", "A shell's centre is the mean energy of the middle 80% of its filled states, over all its element's atoms, and its marks are the means around their 10% and 90% points. Its count includes its share of the bonds, so a formally empty shell has one too.", "What a shell has below the lowest energy that is counted, as in the 2s bands of N, O and F, is left out, so its count can be short.", "Energies are from the valence-band top, and states are counted down to −12 eV, or −17 for Cs 5p. A shell may have gaps between its marks, so its centre is a mean and needn't be a level. Weight in a distant band can pull a mark far out, and the centre too.", "The shares of the highest filled and the lowest empty state are means over any states that are degenerate with them. Those within 0.3 eV can differ, since a flatter band nearby can outweigh that state.", "The rest of the states lies in shells that aren't named, such as most elements' outer s, or in no orbital, as between the atoms. Most metals' empty p shells aren't projected on, so their neighbours' counts and shares take in part of that weight.", "The empty d shell of Cs isn't projected on, so the other atoms' shares take in part of that weight.", "These states are calculated without spin–orbit coupling, which would split Au 5d and Cs 5p, and could mix or swap the make-up of the band edges.", "The remaining notes are on the crystal's structure and ground state.", "Where the moments lie on non-metals, the gap in r²SCAN+rVV10 can be far narrower than a hybrid functional's.", "r²SCAN+rVV10 can choose the wrong magnetic order, or give one to a crystal that really has none."], "caution": "The crystal's structure or ground state is in some doubt; see the notes after the results.", "structure": {"cell": {"a": 4.35, "c": 14.088}, "sites": [["Cs", "4e", 0, 0, 0.347], ["Au", "2a", 0, 0, 0], ["O", "4e", 0, 0, 0.1359]], "relaxed_in": "r²SCAN+rVV10", "starting_structure": "a calculated one from the Alexandria database"}, "values": {"filled_shells": {"Cs 5p": {"electrons_per_atom": 5.9, "centre_eV": -8.34, "lower_mark_eV": -8.9, "upper_mark_eV": -7.6}, "Au 5d": {"electrons_per_atom": 9.3, "centre_eV": -4.06, "lower_mark_eV": -5.6, "upper_mark_eV": -1.6}, "O 2p": {"electrons_per_atom": 5.3, "centre_eV": -2.62, "lower_mark_eV": -5.8, "upper_mark_eV": -0.5}}, "shares_within_0.3_eV_of_the_valence_band_top_percent": {"O 2p": 70, "Au 5d": 25, "the rest": 5}, "shares_within_0.3_eV_of_the_conduction_band_bottom_percent": {"O 2p": 73, "Au 5d": 23, "the rest": 4}, "shares_of_the_highest_filled_state_percent": {"O 2p": 74, "Au 5d": 23, "the rest": 4}, "shares_of_the_lowest_empty_state_percent": {"O 2p": 66, "Au 5d": 28, "the rest": 6}}, "ground_state": {"method": "r²SCAN+rVV10", "program": "our DFT code", "energy_above_hull_meV_per_atom": 26, "magnetic_order": "antiferromagnetic", "kind_of_order_is_decided_in_this_method": false}, "notes_on_the_results": {"notes": ["The remaining notes are on the crystal's structure and ground state.", "The magnetic order is undecided, since the lowest states are too close to rank with confidence. DFT often gives a metal weak moments that the real one lacks, so this one's may not be real.", "A distortion to a lower symmetry strains the crystal by up to 2.0%, which is averaged out in the structure that is given."]}, "run_times": {"this_property": ["Our DFT code, r²SCAN+rVV10 single point with density of states (10 atoms, 294 k-points, 900-point k-mesh for the density of states, spin-polarised): 37 s on 16 vCPUs (AMD EPYC)."]}}